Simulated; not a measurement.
{"formula": "K2Po(OH)6", "space_group": "R-3", "property": "relaxed structure and formation energy", "method": {"name": "r²SCAN", "program": "our DFT code", "known_error": "On oxides and halides in our tests, it missed measured formation enthalpies by 0.07 eV per atom and volumes by 1% on average."}, "notes": ["The values with spin–orbit coupling rest on a further run, with no atom moved. All the others leave it out. In our tests on six compounds, our DFT code and VASP differed by 0.01 eV per atom on average in the coupling's effect on the formation energy.", "The hull is built from a list of measured and predicted phases of these elements, in the same method. Most of those were relaxed by a learned potential and then loosely by DFT, which in a few left the potential's cell as it was.", "Without spin–orbit coupling, which lowers free atoms of Tl, Pb, Bi and Po, the cohesive energy is too high.", "The density takes Po's mass number as 209.", "The formation energy leaves out zero-point energy, which matters with so much hydrogen.", "Our list of phases has no other structure of this formula, so none was compared.", "Nearly all the compounds of Po from which the hull is built are copies of like elements' compounds, so a missing competing phase is likelier than usual.", "Polonium has no stable isotope, so this crystal is radioactive.", "Without spin–orbit coupling, the gap in r²SCAN of a compound of Pb, Bi or Po can be far wider than the real one, as it is in PbTe and Bi₂Te₃.", "With spin–orbit coupling a gap in r²SCAN is usually too narrow, so it needn't be nearer the real one than the gap without."], "structure": {"cell": {"a": 6.764, "c": 12.911}, "sites": [["K", "6c", 0, 0, 0.2892], ["Po", "3a", 0, 0, 0], ["O", "18f", 0.0232, 0.4398, 0.7635], ["H", "18f", 0.0095, 0.4616, 0.1925]], "relaxed_in": "r²SCAN", "before_relaxation": {"source": "a guess, made by putting other elements into another crystal's structure, with its cell estimated from like compounds, by learned potentials and a fit to DFT's volumes", "space_group": "R-3", "cell": {"a": 6.681, "c": 13.084}, "sites": [["K", "6c", 0, 0, 0.2902], ["Po", "3a", 0, 0, 0], ["O", "18f", 0.0181, 0.4363, 0.7648], ["H", "18f", 0.0112, 0.4616, 0.191]]}}, "values": {"formation_energy_eV_per_atom": -1.255, "energy_above_hull_meV_per_atom": 5, "cohesive_energy_eV_per_atom": 3.58, "band_gap_eV": 3.63, "gap_is_direct": false, "least_direct_gap_eV": 3.77, "density_g_per_cm3": 3.79, "volume_Å3_per_atom": 11.37, "magnetic_order": "none", "formation_energy_with_spin_orbit_eV_per_atom": -1.208, "band_gap_with_spin_orbit_eV": 2.73, "least_direct_gap_with_spin_orbit_eV": 2.99, "dimensions_of_bonding": 3, "is_polar": false, "nearest_neighbours_Å": {"O–H": 0.98, "Po–O": 2.26, "K–O": 2.81}, "neighbours": {"K": "9 O (3 at 2.81, 3 at 2.98 and 3 at 3.12 Å)", "Po": "6 O at 2.26 Å [PoO₆ octahedron]", "O": "1 H at 0.98 Å, 1 Po at 2.26 Å and 3 K (1 at 2.81, 1 at 2.98 and 1 at 3.12 Å)", "H": "1 O at 0.98 Å, facing 1 O at 1.83 Å (O–H···O 172°)"}, "shortest_distances_of_other_pairs_Å": {"K–Po": 3.73}, "lowest_mixture_of_other_formulas": [{"formula": "KOH·H2O", "space_group": "P2_1/c", "share_of_atoms": 0.8, "formation_energy_eV_per_atom": -1.302, "structure_is_from": "the Materials Project"}, {"formula": "PoO2", "space_group": "Pbca", "share_of_atoms": 0.2, "formation_energy_eV_per_atom": -1.09, "structure_is_by_analogy": true}], "energy_above_that_mixture_meV_per_atom": 5}, "notes_on_the_results": {"notes": ["DFT reaches this structure both by itself and after a learned potential has taken the relaxation's first steps. No distortion of lower symmetry was looked for, except any that an order of spins or orbitals brings, so the crystal may be unstable against one.", "The formation energy is relative to bcc K, simple cubic Po, O₂ molecules and H₂ molecules.", "The PoO₂ in the mixture lies 73 meV per atom below a measured form, which is in space group Fm-3m (COD 1534201).", "The relaxed crystal is itself among the listed phases, one built by analogy with a form of K₂PbO₆H₆.", "No moments survive from a start with parallel spins.", "The band gap is indirect, from the zone-boundary point k = (0, 0, 1.5) to the zone-boundary point k = (0.5, 0, 0.5). The least direct gap lies at the zone-boundary point k = (0, 0, 1.5). Here k is in the reciprocal axes of the conventional cell."]}, "run_times": {"relaxation_and_ground_state": ["The learned potential PET-MAD, first guess at the structure, which DFT may not use (15 atoms): 15 s on 4 vCPUs (AMD EPYC).", "Our DFT code, r²SCAN single point, 3 runs (15 atoms): from 5 s (50 k-points) to 24 s (4×4×4 k-mesh, spin-polarised) on 4 vCPUs (Intel Xeon), summing to 45 s.", "Our DFT code, r²SCAN single point (15 atoms, 7×7×7 k-mesh): 6 s on 16 vCPUs (Intel Xeon).", "Our DFT code, r²SCAN relaxation, 2 runs (15 atoms): 26 s (50 k-points, 5 steps) and 1.8 min (4×4×4 k-mesh, 16 steps) on 4 vCPUs (Intel Xeon).", "Our DFT code, r²SCAN single point with band energies (15 atoms, 4×4×4 k-mesh, bands at 82 k-points): 5 s on 16 vCPUs (Intel Xeon).", "Our DFT code, r²SCAN single point with band energies, 2 runs (15 atoms, 4×4×4 k-mesh): 12 s (bands at 30 k-points) and 17 s (bands at 47 k-points) on 4 vCPUs (Intel Xeon).", "Our DFT code, r²SCAN+SOC single point with band energies, 2 runs (15 atoms, 50 k-points): 12 s (bands at 9 k-points) and 1.9 min (with a search for the band edges over many further k-points) on 16 vCPUs (Intel Xeon).", "Together these used 50 vCPU-minutes."]}}